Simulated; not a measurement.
{"title": "On SrF₂(111), one Sr atom takes 2 acac in exchange for the surface's halide", "sort": "ligand exchange", "process": "A model of a step in thermal atomic layer etching. Materials and reagents are varied systematically, so this pair needn't be a known or workable etch.", "surface": "SrF₂(111). The reacting atom is one of the top Sr atoms, chosen for its low coordination. It starts with 7 F as neighbours, of which no F is terminal.", "notation": "Each energy is that of its equation's right side less the left, so it's negative where energy is released. What isn't in square brackets is a gas. acac is acetylacetonate.", "series": [{"series": "On fluorides and fluorinated surfaces, a metal atom takes 2 acac in exchange for the surface's halide", "what_changes": "the surface", "here": "SrF₂(111)"}, {"series": "On the (111) face of a fluorite difluoride, a metal atom takes 2 acac in exchange for the surface's halide", "what_changes": "the compound", "here": "SrF₂"}, {"series": "On SrF₂(111), one Sr atom takes 2 of an anionic ligand in exchange for the surface's halide", "what_changes": "the ligand", "here": "acac"}, {"series": "On SrF₂(111), one Sr atom takes one acac after another", "what_changes": "their number", "here": 2}, {"series": "On fluorides and fluorinated surfaces, a metal atom takes as many acac as its valence", "what_changes": "the surface", "here": "SrF₂(111)"}], "method": {"slab": "The slab was cut from the crystal, at r²SCAN+rVV10's lattice, as a stoichiometric and nonpolar one whose ending the learned potential PET-MAD chose. Both its sides were relaxed in r²SCAN+rVV10 before its lowest atoms were held. For this record DFT relaxed all but the 18 held atoms of the slab's 81 (Sr₂₇F₅₄), in a periodic cell of 12.23 by 12.23 Å at 60° (1.29 nm²) that is 27.5 Å high.", "dft": "Plane-wave PAW DFT in our DFT code, with a cutoff of 570 eV (around which the plane waves fade out), the Γ point alone, Gaussian smearing of 0.02 eV and a dipole correction. Each gas is one molecule in a box, at the same cutoff. Structures were converged on r²SCAN+rVV10's own forces, to 0.03 eV/Å unless a doubt says otherwise, by our optimiser, in which a learned potential only chooses the next point. Each energy is then a single point with a search for lower electronic states, magnetic ones included. The values in HSE06-D3(BJ), rev-vdW-DF2, RPBE and ωB97M-V are such single points on r²SCAN+rVV10's structures, and not those methods' own minima or saddles. RPBE has no dispersion term, so can put a state that dispersion binds, as it does a large adsorbed molecule, far too high. VASP 6.6.1 repeated r²SCAN+rVV10's single points, with its own PAW datasets and a cutoff of 600 eV.", "search": "Each changed surface was searched with the potential PET-MAD-S 1.6, learned from r²SCAN without spin, with D3(BJ) added, in 144 to 480 relaxations from random starts, short hot dynamics, ligands placed anew and hops of anions. Only forms in which every ligand is whole and bonded to the reacting atom, and no other metal atom has moved by over 1.6 Å, were counted. Those counts include a deeper search, from new starts and with more moves of anions, for the surface with 2 acac on its Sr atom and 2 F fewer and the surface without its Sr atom and 2 F. The vacancy was also searched without the limit on moves, which gained 0.1 eV at most. Molecules' shapes and spins were searched with the learned potential OrbMol-v2. DFT relaxed the lowest one or few of each, and its own lowest is given. A lower form may exist.", "crystal": "The bulk crystal is SrF₂ in the space group Fm-3m, relaxed in r²SCAN+rVV10, with a 6×6×6 mesh of k-points."}, "known_errors": ["This sort missed our check against the temperatures at which chlorosilanes and TiCl₄ begin to etch fluoride powders, which tests only an order. Over 17 cases, the energy of an atom's whole removal from one flat face in r²SCAN+rVV10 put 28 of 38 like pairs (74%) in the measured order, where the mark was 75% and chance gives 50%. Those cases rest on seven slabs, and no other ligand or sort of surface was tested.", "A search with twice the effort and another seed led DFT to a form of one of the changed surfaces over 0.1 eV lower in 11 of 46 repeated cases (by up to 1.33 eV). Those repeats were made without any deeper search. On halides, slabs with 1.5 to 2.1 times the atoms changed 12 cases' energies by 0.076 eV on average (2.1% of their mean size), and by at most 0.22. VASP, on the same structures and where it found the same total moments, changed 26 cases' energies by 0.035 eV on average (1.3% of their mean size), and by at most 0.18. A finer k-mesh changed 24 cases' energies by 0.007 eV on average (0.2% of their mean size), and by at most 0.08.", "With two or more ligands on the atom, one search alone can miss a far lower form. ", "Molecules and crystals passed our check of the changes between like cases, against measured or tabulated enthalpies, which include the vibrations that these energies lack. r²SCAN+rVV10's mean errors, with their shares of the enthalpies' mean size, were 0.17 eV (5%) for 19 sublimations of halides, 0.10 eV (9%) for 13 gaseous dimers and adducts, 0.31 eV (33%) for 9 gas reactions that each exchange two to four F for Cl (half of it from InF₃ alone) and 0.33 eV (35%) for 4 reactions that form gaseous acetylacetonates. In the first two groups its values mostly lie above the enthalpies. On r²SCAN+rVV10's structures the four shares were 4, 8, 50 and 52% in HSE06-D3(BJ); 11, 10, 39 and 46% in rev-vdW-DF2; 43, 42, 41 and 53% in RPBE; 4, 5, 35 and 24% in ωB97M-V.", "Energies are electronic ones, extrapolated to no smearing, with no zero-point, thermal or entropy terms and no spin–orbit coupling. They hold for this slab and coverage, and the slab's size wasn't varied for this case.", "These are differences between minima. No barrier was calculated, nor any decomposition of the ligands, and each gas is the one written molecule, though some would condense or form larger ones."], "doubts": ["Some of these results are doubtful; see the notes after them."], "values": [{"quantity": "energy to take up the last ligand from its acid", "definition": "[the surface with 1 acac on its Sr atom and 1 F fewer] + Hacac → [the surface with 2 acac on its Sr atom and 2 F fewer] + HF", "eV": {"r²SCAN+rVV10": 0.2, "HSE06-D3(BJ)": 0.19, "rev-vdW-DF2": 0.38, "RPBE": 1.41, "ωB97M-V": 0.13, "r²SCAN+rVV10 in VASP": 0.2}, "agreement": "The 4 methods with dispersion agree on the sign, and span 0.25 eV, or 125% of r²SCAN+rVV10's value. RPBE, without dispersion, has the same sign as r²SCAN+rVV10."}, {"quantity": "energy for the atom to leave with its ligands", "definition": "[the surface with 2 acac on its Sr atom and 2 F fewer] → [the surface without its Sr atom and 2 F] + Sr(acac)₂", "eV": {"r²SCAN+rVV10": 5.2, "HSE06-D3(BJ)": 5.05, "rev-vdW-DF2": 4.48, "RPBE": 1.74, "ωB97M-V": 5.26, "r²SCAN+rVV10 in VASP": 5.19}, "agreement": "The 4 methods with dispersion agree on the sign, and span 0.78 eV, or 15% of r²SCAN+rVV10's value. RPBE, without dispersion, has the same sign as r²SCAN+rVV10."}, {"quantity": "energy for the atom to leave as its plain halide", "definition": "[the starting surface] → [the surface without its Sr atom and 2 F] + SrF₂", "eV": {"r²SCAN+rVV10": 6.8, "HSE06-D3(BJ)": 6.65, "rev-vdW-DF2": 6.22, "RPBE": 5.05, "ωB97M-V": 6.88, "r²SCAN+rVV10 in VASP": 6.78}, "agreement": "The 4 methods with dispersion agree on the sign, and span 0.66 eV, or 10% of r²SCAN+rVV10's value. RPBE, without dispersion, has the same sign as r²SCAN+rVV10."}, {"quantity": "energy of the whole removal from this site", "definition": "[the starting surface] + 2 Hacac → [the surface without its Sr atom and 2 F] + Sr(acac)₂ + 2 HF", "eV": {"r²SCAN+rVV10": 5.81, "HSE06-D3(BJ)": 5.57, "rev-vdW-DF2": 5.4, "RPBE": 4.34, "ωB97M-V": 5.71, "r²SCAN+rVV10 in VASP": 5.8}, "agreement": "The 4 methods with dispersion agree on the sign, and span 0.41 eV, or 7% of r²SCAN+rVV10's value. RPBE, without dispersion, has the same sign as r²SCAN+rVV10."}, {"quantity": "energy of the whole removal from the bulk crystal", "definition": "[one Sr atom's share of the bulk crystal] + 2 Hacac → Sr(acac)₂ + 2 HF", "eV": {"r²SCAN+rVV10": 3.65, "HSE06-D3(BJ)": 3.5, "rev-vdW-DF2": 3.38, "RPBE": 2.58, "ωB97M-V": 3.47}, "agreement": "The 4 methods with dispersion agree on the sign, and span 0.27 eV, or 7% of r²SCAN+rVV10's value. RPBE, without dispersion, has the same sign as r²SCAN+rVV10."}, {"quantity": "energy to take up the last ligand from another reagent", "definition": "[the surface with 1 acac on its Sr atom and 1 F fewer] + Sn(acac)₂ → [the surface with 2 acac on its Sr atom and 2 F fewer] + SnF(acac)", "eV": {"r²SCAN+rVV10": -0.03, "HSE06-D3(BJ)": -0.04, "rev-vdW-DF2": 0.12, "RPBE": 0.84, "ωB97M-V": -0.02, "r²SCAN+rVV10 in VASP": -0.02}, "agreement": "The 4 methods with dispersion disagree on the sign, and span 0.16 eV."}, {"quantity": "energy of the whole removal from this site by that reagent", "definition": "[the starting surface] + 2 Sn(acac)₂ → [the surface without its Sr atom and 2 F] + Sr(acac)₂ + 2 SnF(acac)", "eV": {"r²SCAN+rVV10": 5.35, "HSE06-D3(BJ)": 5.11, "rev-vdW-DF2": 4.87, "RPBE": 3.21, "ωB97M-V": 5.42, "r²SCAN+rVV10 in VASP": 5.35}, "agreement": "The 4 methods with dispersion agree on the sign, and span 0.55 eV, or 10% of r²SCAN+rVV10's value. RPBE, without dispersion, has the same sign as r²SCAN+rVV10."}], "states": {"about": "All of these are r²SCAN+rVV10's, unless a key names another method. An atom's number is its place in the cell, and a bonded neighbour is any atom within about 1.3 times the sum of the covalent radii. A slab's gap and edges are those of the whole thin slab at its k-points, surface states and underside included, so they aren't the material's own. Where a molecule has no bound empty level, its LUMO is a state of its box. The dipole is the whole cell's, and is positive where its positive end is on top. Numbers differ from state to state. Positions are those of the reacting atom, its ligands and their bonded neighbours, or of the atoms around a vacancy, with the vacuum along +z.", "each": [{"state": "the starting surface", "formula": "Sr₂₇F₅₄", "bonded_neighbours_Å": {"Sr21": "F45 2.47, F70 2.49, F71 2.49, F65 2.49, F43 2.50, F63 2.50, F44 2.50"}, "bonds_that_tie_it_to_the_surface_Å": {"Sr21": [2.47, 2.49, 2.49, 2.49, 2.5, 2.5, 2.5]}, "bader_charges_e": {"Sr21": 1.72}, "gap_eV": {"r²SCAN+rVV10": 7.2, "HSE06-D3(BJ)": 8.32}, "band_edges_from_the_vacuum_eV": {"r²SCAN+rVV10": {"highest_filled": -8.15, "lowest_empty": -0.95}, "HSE06-D3(BJ)": {"highest_filled": -9.22, "lowest_empty": -0.9}}, "dipole_e_Å": 0.0, "positions_Å": "Sr21 10.19 3.53 13.45; F43 10.19 1.17 12.61; F44 12.23 4.70 12.61; F45 10.19 3.53 10.98; F63 8.15 4.70 12.61; F65 12.23 2.35 14.26; F70 10.19 5.88 14.25; F71 8.15 2.35 14.26"}, {"state": "the surface with 1 acac on its Sr atom and 1 F fewer", "formula": "Sr₂₇C₅H₇O₂F₅₃", "other_starts_relaxed_by_dft_lie_higher_by_eV": [0.0, 0.1, 0.1], "bonded_neighbours_Å": {"Sr21": "F70 2.43, F62 2.48, F64 2.51, F43 2.53, F44 2.54, F69 2.54, O87 2.76, O81 2.85"}, "bonds_that_tie_it_to_the_surface_Å": {"Sr21": [2.43, 2.48, 2.51, 2.53, 2.54, 2.54]}, "ligands'_bonds_to_metal_atoms_Å": ["acac: O81–Sr19 2.77, O81–Sr20 3.07, O81–Sr21 2.85, O87–Sr20 2.85, O87–Sr21 2.76, O87–Sr22 2.57"], "rise_from_its_starting_place_Å": 0.09, "bader_charges_e": {"Sr21": 1.73, "O81": -1.26, "O87": -1.3, "sum over the ligands": -0.86}, "gap_eV": {"r²SCAN+rVV10": 3.8, "HSE06-D3(BJ)": 4.67}, "dipole_e_Å": 0.27}, {"state": "the surface with 2 acac on its Sr atom and 2 F fewer", "formula": "Sr₂₇C₁₀H₁₄O₄F₅₂", "other_starts_relaxed_by_dft_lie_higher_by_eV": [0.05, 0.14, 0.15], "bonded_neighbours_Å": {"Sr21": "F69 2.35, F45 2.51, F63 2.55, F68 2.55, F44 2.58, F43 2.65, O94 2.71, O100 2.74, O86 2.74"}, "bonds_that_tie_it_to_the_surface_Å": {"Sr21": [2.35, 2.51, 2.55, 2.55, 2.58, 2.65]}, "ligands'_bonds_to_metal_atoms_Å": ["acac: O80–Sr24 2.74, O80–Sr26 2.60, O80–Sr27 2.91, O86–Sr21 2.74, O86–Sr24 2.61", "acac: O94–Sr19 2.70, O94–Sr21 2.71, O100–Sr20 2.88, O100–Sr21 2.74, O100–Sr22 2.66"], "rise_from_its_starting_place_Å": 0.03, "bader_charges_e": {"Sr21": 1.72, "O80": -1.3, "O86": -1.27, "O94": -1.26, "O100": -1.29, "sum over the ligands": -1.72}, "gap_eV": {"r²SCAN+rVV10": 3.75, "HSE06-D3(BJ)": 4.62}, "band_edges_from_the_vacuum_eV": {"r²SCAN+rVV10": {"highest_filled": -5.47, "lowest_empty": -1.72}, "HSE06-D3(BJ)": {"highest_filled": -5.95, "lowest_empty": -1.33}}, "dipole_e_Å": 0.59, "positions_Å": "Sr19 6.16 3.54 13.39; Sr20 8.07 7.11 13.45; Sr21 10.10 3.43 13.48; Sr22 12.30 7.08 13.42; Sr24 8.15 0.04 13.41; Sr26 10.16 -3.61 13.37; Sr27 12.30 0.05 13.48; F43 10.33 0.95 12.57; F44 12.17 4.74 12.65; F45 10.22 3.51 10.97; F63 12.27 2.37 14.27; F68 8.25 4.93 12.56; F69 8.12 2.34 12.81; O80 10.10 -1.38 14.72; C81 10.65 -1.26 15.87; C82 11.14 -2.53 16.52; C83 10.84 -0.05 16.53; C84 10.29 1.21 16.16; C85 10.62 2.39 17.04; O86 9.51 1.38 15.20; H87 10.29 -3.19 16.68; H88 11.63 -2.35 17.47; H89 11.83 -3.06 15.86; H90 11.41 -0.08 17.45; H91 9.83 2.51 17.78; H92 10.64 3.31 16.45; H93 11.57 2.27 17.56; O94 8.10 4.07 15.20; C95 7.95 4.82 16.19; C96 6.72 4.59 17.05; C97 8.84 5.86 16.57; C98 9.99 6.26 15.89; C99 10.90 7.26 16.55; O100 10.33 5.86 14.72; H101 6.65 3.53 17.29; H102 5.84 4.86 16.46; H103 6.72 5.18 17.96; H104 8.64 6.35 17.51; H105 11.89 6.80 16.68; H106 10.55 7.58 17.52; H107 11.05 8.14 15.91"}, {"state": "Hacac", "formula": "C₅H₈O₂", "bonded_neighbours_Å": {"H1": "O8 1.03"}, "bader_charges_e": {"H1": 0.65, "O8": -1.2}}, {"state": "HF", "formula": "HF", "bonded_neighbours_Å": {"H1": "F2 0.92"}, "bader_charges_e": {"H1": 0.72, "F2": -0.72}}, {"state": "the surface without its Sr atom and 2 F", "formula": "Sr₂₆F₅₂", "other_starts_relaxed_by_dft_lie_higher_by_eV": [0.28, 0.48], "bonded_neighbours_Å": {"F62": "Sr20 2.35, Sr19 2.44, Sr18 2.46", "F42": "Sr26 2.36, Sr23 2.44, Sr8 2.46", "F43": "Sr21 2.41, Sr24 2.41, Sr9 2.51", "F44": "Sr9 2.38, Sr18 2.38, Sr8 2.38", "F68": "Sr19 2.34, Sr23 2.34", "Sr20": "F62 2.35, F50 2.39, F51 2.41, F69 2.43, F52 2.46, F65 2.49", "Sr26": "F42 2.36, F50 2.38, F53 2.41, F63 2.43, F56 2.46, F65 2.48", "Sr24": "F58 2.36, F61 2.40, F43 2.41, F67 2.44, F56 2.46, F64 2.47"}, "gap_eV": {"r²SCAN+rVV10": 5.98, "HSE06-D3(BJ)": 7.01}, "dipole_e_Å": 0.24, "positions_Å": "Sr20 8.00 7.05 13.36; Sr24 8.29 14.25 13.37; Sr26 6.03 10.44 13.36; F42 4.12 11.61 12.62; F43 6.28 15.40 12.67; F44 10.20 3.54 10.73; F62 8.04 4.81 12.62; F68 7.66 2.07 14.63"}, {"state": "Sr(acac)₂", "formula": "SrC₁₀H₁₄O₄", "bonded_neighbours_Å": {"Sr1": "O8 2.37, O22 2.38, O16 2.38, O2 2.38"}, "bader_charges_e": {"Sr1": 1.71, "O2": -1.29, "O8": -1.29, "O16": -1.29, "O22": -1.29}, "homo_lumo_gap_eV": {"r²SCAN+rVV10": 3.67, "HSE06-D3(BJ)": 4.46}, "positions_Å": "Sr1 11.19 11.11 9.68; O2 10.88 13.01 8.28; C3 9.87 13.69 7.93; C4 10.14 14.85 7.00; C5 8.55 13.45 8.34; C6 8.11 12.42 9.19; C7 6.64 12.32 9.51; O8 8.86 11.55 9.73; H9 10.86 15.52 7.47; H10 9.24 15.41 6.75; H11 10.60 14.47 6.09; H12 7.79 14.11 7.96; H13 6.51 12.40 10.59; H14 6.28 11.33 9.22; H15 6.05 13.08 9.02; O16 12.32 9.07 9.21; C17 13.20 8.40 9.82; C18 13.64 7.12 9.15; C19 13.79 8.74 11.05; C20 13.51 9.89 11.81; C21 14.26 10.09 13.11; O22 12.68 10.79 11.50; H23 14.40 6.58 9.71; H24 14.02 7.35 8.15; H25 12.77 6.48 9.01; H26 14.54 8.06 11.44; H27 14.80 11.03 13.06; H28 14.95 9.28 13.33; H29 13.53 10.18 13.92"}, {"state": "SrF₂", "formula": "SrF₂", "bonded_neighbours_Å": {"Sr1": "F3 2.11, F2 2.11"}, "bader_charges_e": {"Sr1": 1.68, "F3": -0.84}}, {"state": "Sn(acac)₂", "formula": "SnC₁₀H₁₄O₄", "bonded_neighbours_Å": {"Sn1": "O8 2.15, O22 2.15, O2 2.26, O16 2.26"}, "bader_charges_e": {"Sn1": 1.45, "O22": -1.25}}, {"state": "SnF(acac)", "formula": "SnC₅H₇O₂F", "bonded_neighbours_Å": {"Sn1": "F2 1.96, O9 2.13, O3 2.13"}, "bader_charges_e": {"Sn1": 1.44, "F2": -0.76, "O9": -1.25}}]}, "notes_on_the_results": {"doubts": ["In the surface with 2 acac on its Sr atom and 2 F fewer the ligands come within 2.7 Å of their periodic images, so its energy is that of a crowded layer."]}, "run_times": ["r²SCAN+rVV10 relaxation in our DFT code, with the learned potential PET-MAD choosing the steps, 15 runs (78 to 107 atoms): 25 to 161 s each on 16 vCPUs (AMD EPYC, Intel Xeon).", "r²SCAN+rVV10 single point in our DFT code, with a search for lower electronic states, 15 runs (78 to 107 atoms): 33 to 303 s each on 16 vCPUs (AMD EPYC, Intel Xeon, Intel Xeon 6975P-C).", "search for low forms with the learned potential PET-MAD and D3(BJ), 7 runs (78 to 107 atoms): 1,191 to 3,675 s each on 16 vCPUs (AMD EPYC, Intel Xeon).", "search for low forms with the learned potential PET-MAD and D3(BJ) (81 atoms): 1,567 s on 32 vCPUs (AMD EPYC).", "rev-vdW-DF2 single point in our DFT code, with a search for lower electronic states, 5 runs (78 to 107 atoms): 29 to 73 s each on 16 vCPUs (AMD EPYC, Intel Xeon).", "RPBE single point in our DFT code, with a search for lower electronic states, 5 runs (78 to 107 atoms): 20 to 44 s each on 16 vCPUs (AMD EPYC, Intel Xeon).", "HSE06-D3(BJ) single point in our DFT code, with a search for lower electronic states, 3 runs (78 to 81 atoms): 13 to 14 s each on one H200.", "ωB97M-V single point in our DFT code, with a search for lower electronic states, 2 runs (78 to 81 atoms): 20 to 23 s each on one H200.", "HSE06-D3(BJ) single point in our DFT code, with a search for lower electronic states, 2 runs (94 to 107 atoms): 242 to 333 s each on 16 vCPUs (Intel Xeon).", "ωB97M-V single point in our DFT code, with a search for lower electronic states, 2 runs (94 to 107 atoms): 665 to 1,032 s each on 16 vCPUs (AMD EPYC, Intel Xeon).", "search for a molecule's low forms with the learned potential OrbMol-v2, 6 runs (2 to 29 atoms): 8 to 932 s each on 8 vCPUs (AMD EPYC).", "r²SCAN+rVV10 relaxation of a molecule in our DFT code, with the learned potential OrbMol-v2 choosing the steps, 6 runs (2 to 29 atoms): 12 to 823 s each on 16 vCPUs (AMD EPYC).", "r²SCAN+rVV10 single point of a molecule in our DFT code, with a search for lower electronic states, 4 runs (2 to 16 atoms): 29 to 53 s each on 8 vCPUs (AMD EPYC).", "rev-vdW-DF2 single point of a molecule in our DFT code, with a search for lower electronic states, 4 runs (2 to 16 atoms): 18 to 34 s each on 8 vCPUs (AMD EPYC).", "RPBE single point of a molecule in our DFT code, with a search for lower electronic states, 4 runs (2 to 16 atoms): 9 to 20 s each on 8 vCPUs (AMD EPYC).", "HSE06-D3(BJ) single point of a molecule in our DFT code, with a search for lower electronic states, 3 runs (15 to 29 atoms): 13 to 19 s each on one H200.", "ωB97M-V single point of a molecule in our DFT code, with a search for lower electronic states, 3 runs (15 to 29 atoms): 21 to 29 s each on one H200.", "HSE06-D3(BJ) single point of a molecule in our DFT code, with a search for lower electronic states, 2 runs (2 to 3 atoms): 19 to 25 s each on 8 vCPUs (AMD EPYC).", "ωB97M-V single point of a molecule in our DFT code, with a search for lower electronic states, 2 runs (2 to 3 atoms): 66 to 75 s each on 8 vCPUs (AMD EPYC).", "ωB97M-V single point in our DFT code, with a search for lower electronic states (78 atoms): 22 s on one H100.", "r²SCAN+rVV10 single point of a molecule in our DFT code, with a search for lower electronic states, 2 runs (29 atoms): 47 to 94 s each on 16 vCPUs (AMD EPYC, Intel Xeon).", "rev-vdW-DF2 single point of a molecule in our DFT code, with a search for lower electronic states, 2 runs (29 atoms): 32 to 37 s each on 16 vCPUs (AMD EPYC).", "RPBE single point of a molecule in our DFT code, with a search for lower electronic states, 2 runs (29 atoms): 17 to 35 s each on 16 vCPUs (AMD EPYC).", "HSE06-D3(BJ) single point of a molecule in our DFT code, with a search for lower electronic states (29 atoms): 107 s on 16 vCPUs (AMD EPYC).", "a run of our DFT code that needed more memory (29 atoms): 117 s on 16 vCPUs (AMD EPYC).", "ωB97M-V single point of a molecule in our DFT code, with a search for lower electronic states (29 atoms): 255 s on 32 vCPUs (AMD EPYC 9755).", "r²SCAN+rVV10 single point of the bulk crystal in our DFT code, with a search for lower electronic states (3 atoms): 4 s on 16 vCPUs (AMD EPYC).", "rev-vdW-DF2 single point of the bulk crystal in our DFT code, with a search for lower electronic states (3 atoms): 4 s on 16 vCPUs (AMD EPYC).", "RPBE single point of the bulk crystal in our DFT code, with a search for lower electronic states (3 atoms): 3 s on 16 vCPUs (AMD EPYC).", "HSE06-D3(BJ) single point of the bulk crystal in our DFT code, with a search for lower electronic states (3 atoms): 30 s on 16 vCPUs (AMD EPYC).", "ωB97M-V single point of the bulk crystal in our DFT code, with a search for lower electronic states (3 atoms): 18 s on one H200."]}